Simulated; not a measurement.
{"formula": "ErCo2B2", "space_group": "I4/mmm", "property": "surface energy and work function", "of": {"face": "(0 0 1)", "termination": "half a plane of Er, with B at 1.38 Å beneath it as cut"}, "method": {"name": "r²SCAN on a slab", "program": "our DFT code", "known_error": "In our r²SCAN tests, work functions were 0.2 eV too low on average and up to 0.7 (37 faces of 16 crystals), and five elements' mean surface energies within 21% of measurement; compounds' are untested."}, "notes": ["The slab has no spin, so any moment that Co would take up at the face is left out.", "The surface stress is rough: in our test on one face of a metal, it went from 0.8 to 1.9 N/m with the mesh and the thickness.", "The cut leaves half of one plane on each side, and a face that ends in a whole plane can have very different values.", "The cut breaks 32.3 Er–B (2.84 Å), 32.3 Er–Co (2.89 Å) and 16.2 Er–Er (3.52 Å) bonds per nm², for the two new faces together.", "The slab is bare and stoichiometric. A learned potential (PET-OMat) chose its cut and starting positions, from which r²SCAN relaxed it. A reconstruction may have been missed, and no other thickness was tried.", "The remaining notes are on the crystal's structure and ground state.", "Er is calculated as trivalent, with its 4f electrons held in the core, so their moment and levels are left out. Its PAW file is pslibrary's, regenerated with an added f projector that was set by agreement with VASP."], "caution": "Some of these results are doubtful; see the notes after them.", "values": {"surface_energy_J_per_m2": 2.2, "work_function_eV": 2.03, "tensile_surface_stress_averaged_over_directions_N_per_m": 0.8, "outer_atoms_move_out_from_slab_middle_A": {"Er": -0.33}}, "structure": {"cell": {"a": 3.518, "c": 9.193}, "sites": [["Er", "2a", 0, 0, 0], ["Co", "4d", 0, 0.5, 0.25], ["B", "4e", 0, 0, 0.3501]], "relaxed_in": "r²SCAN", "starting_structure": "a calculated one from the Materials Project", "slab": {"atoms": 30, "thickness_A": 13.8, "surface_cell": {"a": 4.98, "b": 4.98, "gamma": 90.0}}}, "ground_state": {"method": "r²SCAN", "program": "our DFT code", "energy_above_hull_meV_per_atom": 0, "magnetic_order_without_4f_moments": "none"}, "notes_on_the_results": {"notes": ["Those differ slightly, which adds to the error of any difference between the runs, and can by itself fail a check.", "Another cut of this face gives 2.11 J/m², as the mean of its two sides.", "The remaining notes are on the crystal's structure and ground state.", "Learned potentials relaxed some other structures of this formula and put them higher, and DFT didn't calculate them, so one may still be lower."]}, "run_times": {"this_property": ["The learned potential PET-OMat, first guess at the structure, which DFT may not use (5 atoms): 8 s on 4 vCPUs (AMD EPYC).", "The learned potential PET-OMat, screening and relaxations of candidate slabs, 3 runs (at most 112 atoms): from 44 s (1 face) to 3.7 min (12 faces) on 16 vCPUs (AMD EPYC), summing to 5.7 min.", "Our DFT code, r²SCAN relaxation in a fixed cell, 5 runs (cell with vacuum): from 21 s (15 atoms, 121 k-points, 5 steps) to 73 s (50 atoms, 44 k-points, 5 steps) on 16 vCPUs (AMD EPYC), summing to 4.1 min.", "Our DFT code, r²SCAN single point, 4 runs: from 33 s (5 atoms, 3,840 k-points) to 48 s (5 atoms, 3,712 k-points) on 4 vCPUs (AMD EPYC), summing to 2.8 min.", "Our DFT code, r²SCAN single point, 5 runs: from 17 s (10 atoms, 1,815 k-points) to 79 s (50 atoms, 96 k-points, cell with vacuum) on 16 vCPUs (AMD EPYC), summing to 3.6 min.", "Our DFT code, r²SCAN single point (30 atoms, 121 k-points, cell with vacuum): 81 s on 16 vCPUs (AMD EPYC).", "Together these used 4.1 vCPU-hours.", "These runs were for 5 cuts of its faces together."]}}